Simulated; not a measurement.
{"material": "amorphous SiO₂/largely crystalline HfO₂ with an oxide layer of 50% Pr and 50% Ti, at 3.6×10¹⁴ cations/cm²", "family": "thinner and thicker dipole layers between amorphous silica and largely crystalline hafnia", "design": {"dopant": "Pr", "codopant": "Ti", "share": 50, "cations": 4}, "added_cations_1e14_per_cm2": {"Pr": 1.81, "Ti": 1.81}, "method": "Learned potentials made this structure. NEP89 quenched the two films, and PET-MAD relaxed them, and then, with every mass set to 25 u, melted the middle of the stack at 5000 K, held it at 3200 K for 4.5 ps, cooled it to 1400 K in 9 ps and then to 100 K, and relaxed it. r²SCAN in our DFT code at 500 eV (PAW, Γ point, dipole correction) then relaxed it for up to 12 steps, towards 0.12 eV/Å. Atoms tagged 0 stayed where the potentials put them, and those tagged 2 moved as one body. The undoped stacks' and crystalline oxides' values were calculated beforehand in our DFT code, with the same PAW files. A threshold shift is the vacuum step of a blank, which is the same stack with a layer of HfO₂, less this stack's. The learned potential is poor for open 4f shells, so it melted La in place of Pr, and only the DFT relaxation tells the two apart. There Pr is trivalent, with its 4f electrons held in the core, so their levels are left out of the gap. The blank's layer has as many cations as this one. What HSE06 adds to the blank is taken from a blank with eight. No cell was tested for whether bonds still join the silica to the hafnia.", "check_against_measurements": "At this dose the method failed its check. With La, Al and Y, mean shifts from the blank were 0.165 V off, where predicting no shift gives 0.166, though the three came out in the measured order. From the stack with no layer, which wasn't the check's zero, they were 0.05 V off. The measured values were interpolated or scaled from other doses, and the other elements and quantities are unchecked at this one. No measured shift was compared for Pr. Measured with Ti alone, in other stacks: about +0.25 V for 1 nm of its oxide (Maeng et al., Applied Physics Letters 96, 082905, 2010).", "limits": "There is no silicon channel, gate metal or fixed charge, and the layer was put at the interface by hand. The potentials have no explicit long-range electrostatics. PET-MAD's energies favour large dipoles more than r²SCAN's do, so it probably exaggerates differences between layers. The slab's free faces can set its gap. The melt's height is fixed by an assumed volume for each oxide, which the added thickness mostly repeats.", "note": "This is one small glass. Its step scatters from glass to glass by 0.6 to 1.2 V, depending on the layer, so only the mean of many is a prediction. A state's shares are as our DFT code divides it among the atoms, and another division would give other shares.", "caution": "Some of these results are doubtful; see the notes after them.", "zero_of_the_shifts": "The blank only adds HfO₂ to HfO₂, which should shift nothing, yet its vacuum step lies 0.21 ± 0.05 V from that of the stack with no layer, for an unknown cause. So the zero of these shifts is unsure by about that much, and those from the blank were mostly more negative than the measured ones.", "threshold_shift_of_all_cells_V": {"mean": -0.266, "standard_error": 0.067, "cells": 128, "mean_from_the_stack_with_no_layer": -0.053}, "r2SCAN": {"vacuum_step_hafnia_less_silica_eV": -1.648, "slab_gap_eV": 3.442, "highest_filled_state_shares": {"Si": 0.0, "O": 0.95, "Hf": 0.05, "Ti": 0.0, "Pr": 0.0}, "lowest_empty_state_shares": {"Si": 0.02, "O": 0.21, "Hf": 0.01, "Ti": 0.77, "Pr": 0.0}, "threshold_shift_V": -0.759, "largest_force_left_eV_per_angstrom": 0.117, "dopants": {"Pr": {"effective_coordination_number": 5.32, "oxygen_bond_angstrom": 2.44, "share_of_its_oxygens_on_Si": 0.27, "share_of_its_oxygens_on_Hf": 0.91}, "Ti": {"effective_coordination_number": 3.93, "oxygen_bond_angstrom": 1.814, "share_of_its_oxygens_on_Si": 0.75, "share_of_its_oxygens_on_Hf": 0.38}}, "Si_O_Si_bridges": 40, "oxygens_on_one_Si": 16, "O_O_bonds": 0}, "structure_from_the_learned_potentials": {"cell_angstrom": [10.5, 10.5, 28.0], "elements": "Si O O O O O Si O O O O O Si Si O Si O O O Si O O O Si O Si Si Si O O Si Si O Si Si Si O O O Si Si O Si O O Si O O O O O Si O Si O O O O Si O Si O Si O O O O O O O O O O O O O O O Hf Hf O O O O O Hf Hf Hf Hf O O O O O O O Hf O Hf Hf O Hf O Hf Hf O O O O O Hf O O O O O O Hf O O O Hf O O Hf Hf O Hf O O Hf O Hf Hf O Hf O O O O O O Hf Hf Ti O Pr O O O Pr Ti O O O", "tags": "11011111001111111000010010000111011000100000100000101010101000101110011111122212122121211121221121222221222111211212211212111112221221221112221111111111111", "positions_angstrom": [[10.136, 2.494, 11.687], [0.205, 4.021, 11.563], [5.498, 1.942, 7.852], [5.142, 8.342, 12.121], [3.301, 0.661, 12.472], [3.657, 7.538, 10.162], [2.468, 6.669, 9.506], [4.304, 2.452, 14.321], [8.62, 5.064, 6.753], [3.021, 6.167, 8.059], [7.136, 7.8, 13.866], [8.139, 5.397, 11.998], [5.186, 7.738, 10.601], [5.53, 2.448, 13.236], [2.14, 7.69, 15.226], [7.496, 0.423, 14.205], [6.073, 6.378, 10.727], [2.45, 4.68, 5.85], [6.457, 4.384, 8.081], [3.416, 8.642, 6.314], [3.221, 0.674, 7.492], [8.238, 5.962, 9.329], [1.993, 8.897, 7.109], [6.089, 3.212, 7.03], [0.333, 1.697, 12.888], [8.752, 9.887, 7.375], [2.376, 6.126, 6.544], [6.188, 8.374, 7.864], [5.011, 3.895, 6.027], [3.921, 1.258, 9.878], [1.804, 4.284, 11.556], [8.453, 8.294, 12.979], [9.232, 0.253, 6.075], [7.706, 6.401, 10.802], [9.194, 4.833, 15.748], [0.744, 7.982, 7.636], [3.233, 3.182, 7.845], [9.786, 8.64, 7.547], [1.129, 7.546, 9.176], [7.53, 5.58, 7.868], [8.826, 3.444, 6.654], [0.48, 1.343, 7.692], [0.002, 1.269, 6.133], [3.533, 9.895, 5.283], [2.135, 5.487, 10.55], [3.462, 3.5, 6.246], [7.404, 2.807, 6.182], [4.726, 8.61, 7.247], [8.807, 0.345, 8.694], [3.287, 2.171, 5.339], [6.364, 1.081, 13.255], [3.953, 1.818, 8.394], [6.48, 3.664, 13.766], [2.821, 0.724, 5.886], [2.427, 2.876, 11.083], [9.991, 2.781, 5.726], [8.396, 0.308, 17.319], [9.069, 2.975, 8.196], [5.505, 7.639, 13.549], [6.768, 6.92, 7.446], [9.789, 1.638, 8.753], [0.836, 6.633, 6.706], [3.589, 1.776, 11.37], [7.237, 9.408, 7.201], [4.907, 2.691, 11.787], [10.281, 1.763, 10.266], [7.718, 5.368, 15.305], [3.229, 7.18, 5.632], [1.272, 0.677, 5.372], [8.199, 7.857, 11.416], [8.565, 2.708, 12.114], [5.994, 8.598, 9.472], [9.399, 5.469, 19.016], [6.454, 5.073, 19.014], [9.052, 3.609, 16.882], [10.098, 5.437, 22.668], [2.041, 5.443, 22.707], [7.609, 3.695, 20.899], [0.03, 1.313, 14.804], [0.892, 0.187, 22.288], [3.598, 2.114, 18.942], [10.135, 3.687, 20.71], [2.042, 8.936, 22.707], [0.662, 8.066, 17.431], [4.842, 5.449, 22.649], [9.932, 0.306, 18.537], [3.473, 8.942, 21.172], [10.257, 3.695, 18.648], [2.08, 2.001, 17.485], [6.701, 10.327, 15.455], [4.844, 1.948, 22.65], [9.12, 9.018, 19.126], [10.134, 7.189, 20.711], [4.883, 7.194, 20.69], [8.836, 2.114, 18.975], [5.99, 3.51, 16.704], [8.726, 5.445, 21.195], [10.179, 5.992, 16.282], [8.725, 1.945, 21.194], [0.893, 7.19, 22.289], [7.611, 7.197, 20.899], [6.134, 0.197, 22.282], [4.842, 8.946, 22.646], [0.208, 8.167, 15.301], [0.894, 3.688, 22.289], [2.354, 0.189, 20.889], [4.882, 3.692, 20.694], [2.336, 4.539, 13.074], [7.421, 7.211, 17.853], [3.909, 5.435, 18.846], [6.135, 3.696, 22.282], [8.482, 1.557, 14.894], [3.599, 8.958, 19.093], [7.282, 5.446, 22.712], [1.458, 3.985, 17.642], [2.357, 3.692, 20.892], [10.098, 8.945, 22.666], [6.799, 8.439, 16.219], [8.829, 8.362, 16.185], [2.044, 1.938, 22.707], [0.847, 1.852, 19.028], [6.135, 7.196, 22.279], [5.281, 6.63, 16.668], [9.687, 4.069, 14.381], [5.657, 6.818, 18.721], [5.688, 5.087, 15.422], [9.793, 7.666, 13.569], [3.474, 1.941, 21.175], [7.285, 1.948, 22.717], [7.607, 0.198, 20.9], [5.147, 3.647, 18.618], [7.282, 8.948, 22.713], [3.473, 5.444, 21.174], [4.606, 0.041, 18.485], [2.354, 7.192, 20.888], [8.725, 8.947, 21.193], [6.109, 1.729, 18.506], [5.17, 6.091, 13.741], [1.721, 2.422, 15.32], [4.882, 0.195, 20.694], [10.102, 1.938, 22.663], [10.133, 0.185, 20.708], [9.408, 7.324, 18.106], [7.595, 2.027, 17.224], [8.232, 4.102, 13.191], [4.945, 8.536, 14.766], [2.409, 6.435, 17.103], [5.859, 9.171, 17.807], [0.746, 10.001, 14.605], [3.448, 0.519, 16.856], [3.25, 10.091, 14.559], [2.88, 3.594, 14.511], [3.573, 4.677, 15.732], [8.402, 9.923, 13.276], [0.47, 0.835, 16.835]]}, "structure_after_r2SCAN": {"cell_angstrom": [10.5, 10.5, 28.0], "elements": "Si O O O O O Si O O O O O Si Si O Si O O O Si O O O Si O Si Si Si O O Si Si O Si Si Si O O O Si Si O Si O O Si O O O O O Si O Si O O O O Si O Si O Si O O O O O O O O O O O O O O O Hf Hf O O O O O Hf Hf Hf Hf O O O O O O O Hf O Hf Hf O Hf O Hf Hf O O O O O Hf O O O O O O Hf O O O Hf O O Hf Hf O Hf O O Hf O Hf Hf O Hf O O O O O O Hf Hf Ti O Pr O O O Pr Ti O O O", "tags": "11011111001111111000010010000111011000100000100000101010101000101110011111122212122121211121221121222221222111211212211212111112221221221112221111111111111", "positions_angstrom": [[10.156, 2.569, 11.643], [0.223, 4.093, 11.498], [5.498, 1.942, 7.852], [5.192, 8.469, 12.064], [3.306, 0.748, 12.489], [3.675, 7.593, 10.143], [2.489, 6.716, 9.491], [4.379, 2.55, 14.286], [8.62, 5.064, 6.753], [3.021, 6.167, 8.059], [7.205, 7.92, 13.808], [8.198, 5.514, 11.97], [5.204, 7.797, 10.579], [5.563, 2.559, 13.159], [2.245, 7.91, 15.107], [7.562, 0.577, 14.103], [6.094, 6.441, 10.72], [2.45, 4.68, 5.85], [6.457, 4.384, 8.081], [3.416, 8.642, 6.314], [3.221, 0.674, 7.492], [8.251, 5.988, 9.312], [1.993, 8.897, 7.109], [6.089, 3.212, 7.03], [0.369, 1.81, 12.858], [8.752, 9.887, 7.375], [2.376, 6.126, 6.544], [6.188, 8.374, 7.864], [5.011, 3.895, 6.027], [3.917, 1.254, 9.877], [1.824, 4.33, 11.501], [8.505, 8.418, 12.89], [9.232, 0.253, 6.075], [7.728, 6.486, 10.768], [9.279, 4.982, 15.63], [0.744, 7.982, 7.636], [3.233, 3.182, 7.845], [9.786, 8.64, 7.547], [1.136, 7.571, 9.177], [7.53, 5.58, 7.868], [8.826, 3.444, 6.654], [0.48, 1.343, 7.692], [0.002, 1.269, 6.133], [3.533, 9.895, 5.283], [2.18, 5.524, 10.511], [3.462, 3.5, 6.246], [7.404, 2.807, 6.182], [4.726, 8.61, 7.247], [8.807, 0.345, 8.694], [3.287, 2.171, 5.339], [6.426, 1.214, 13.151], [3.953, 1.818, 8.394], [6.494, 3.804, 13.664], [2.821, 0.724, 5.886], [2.419, 2.909, 11.042], [9.991, 2.781, 5.726], [8.507, 0.517, 17.208], [9.069, 2.975, 8.196], [5.566, 7.798, 13.496], [6.768, 6.92, 7.446], [9.789, 1.638, 8.753], [0.836, 6.633, 6.706], [3.586, 1.821, 11.352], [7.237, 9.408, 7.201], [4.889, 2.774, 11.731], [10.296, 1.783, 10.255], [7.795, 5.495, 15.199], [3.229, 7.18, 5.632], [1.272, 0.677, 5.372], [8.218, 7.96, 11.339], [8.585, 2.798, 12.05], [6.017, 8.646, 9.457], [9.458, 5.68, 18.915], [6.503, 5.315, 18.931], [9.138, 3.779, 16.78], [10.172, 5.667, 22.569], [2.115, 5.673, 22.608], [7.683, 3.924, 20.8], [0.08, 1.47, 14.77], [0.967, 0.417, 22.189], [3.677, 2.335, 18.849], [10.21, 3.916, 20.612], [2.116, 9.166, 22.609], [0.773, 8.148, 17.336], [4.917, 5.679, 22.55], [10.012, 0.529, 18.45], [3.548, 9.171, 21.074], [10.317, 3.914, 18.552], [2.162, 2.213, 17.412], [6.796, 10.508, 15.387], [4.918, 2.178, 22.552], [9.21, 9.236, 19.025], [10.209, 7.418, 20.612], [4.958, 7.423, 20.592], [8.899, 2.333, 18.882], [6.081, 3.702, 16.632], [8.8, 5.674, 21.096], [10.281, 6.138, 16.125], [8.8, 2.174, 21.096], [0.968, 7.419, 22.191], [7.686, 7.426, 20.801], [6.208, 0.427, 22.184], [4.917, 9.176, 22.548], [0.286, 8.281, 15.191], [0.969, 3.918, 22.191], [2.429, 0.419, 20.791], [4.957, 3.922, 20.596], [2.375, 4.63, 13.004], [7.496, 7.404, 17.755], [3.965, 5.666, 18.743], [6.21, 3.925, 22.184], [8.542, 1.727, 14.773], [3.68, 9.185, 19.003], [7.357, 5.676, 22.613], [1.528, 4.216, 17.555], [2.432, 3.922, 20.794], [10.173, 9.175, 22.568], [6.894, 8.623, 16.126], [8.937, 8.545, 16.107], [2.119, 2.168, 22.608], [0.92, 2.094, 18.942], [6.21, 7.426, 22.181], [5.345, 6.79, 16.567], [9.757, 4.186, 14.281], [5.708, 7.064, 18.609], [5.765, 5.251, 15.33], [9.856, 7.809, 13.47], [3.549, 2.171, 21.077], [7.36, 2.178, 22.618], [7.682, 0.428, 20.802], [5.227, 3.88, 18.533], [7.357, 9.178, 22.614], [3.548, 5.674, 21.076], [4.697, 0.247, 18.385], [2.429, 7.421, 20.789], [8.8, 9.177, 21.095], [6.18, 1.926, 18.428], [5.205, 6.256, 13.679], [1.768, 2.597, 15.266], [4.956, 0.424, 20.595], [10.177, 2.168, 22.565], [10.208, 0.415, 20.609], [9.486, 7.538, 18.026], [7.656, 2.213, 17.142], [8.271, 4.191, 13.13], [5.05, 8.717, 14.708], [2.467, 6.502, 16.981], [5.929, 9.341, 17.722], [0.769, 10.152, 14.567], [3.514, 0.706, 16.776], [3.242, 10.165, 14.569], [2.956, 3.696, 14.427], [3.656, 4.788, 15.648], [8.437, 10.047, 13.179], [0.591, 1.0, 16.78]]}, "notes_on_the_results": {"known_limit": "Where our DFT code holds a lanthanide's 4f shell in the core, it uses pslibrary's PAW files with an added f projector. That projector was set by agreement with VASP, so a repeat in VASP isn't wholly independent. "}, "run_times": ["melt and quench of 2 cells with the learned potential PET-MAD, 64 runs (155 atoms): 2,982 to 7,378 s each on 4 vCPUs (AMD EPYC, Intel Xeon).", "r²SCAN relaxation in our DFT code, 128 runs (155 atoms): 131 to 1,157 s each on 16 vCPUs (AMD EPYC, Intel Xeon).", "HSE06 single point in our DFT code, 4 runs (155 atoms): 582 to 663 s each on 16 vCPUs (AMD EPYC)."]}